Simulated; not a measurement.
{"formula": "Fe2O3", "space_group": "Pna2_1", "property": "band gap", "method": {"name": "HSE06, without phonons or spin–orbit coupling", "program": "dft", "known_error": "In our tests on 44 magnetic insulators of 3d metals, HSE06 missed the measured gap, mostly an edge of absorption, by 0.7 eV on average, and was usually too wide."}, "notes": ["The least direct gap is taken within one spin.", "HSE06's band edges were sought on its k-mesh, at points where the ground state's bands lie at or near their edges, and where its own levels pointed to a narrower gap. So a place that symmetry doesn't fix is usually taken from those bands, and is only rough.", "Excitations within a partly filled d shell can absorb light far below this gap.", "Coordinates of k are in the reciprocal axes of the conventional cell.", "The remaining notes are on the crystal's structure and ground state.", "A real form can lie above another if it is made at high pressure or temperature. DFT can also misrank two forms, as r²SCAN puts rutile above anatase, and hcp Co above bcc.", "r²SCAN+U can choose the wrong magnetic order, or give one to a crystal that really has none."], "caution": "The crystal's structure or ground state is in some doubt; see the notes after the results.", "structure": {"cell": {"a": 5.096, "b": 8.803, "c": 9.523}, "sites": [["Fe", "4a", 0.185, 0.1493, 0], ["Fe", "4a", 0.1841, 0.4665, 0.2045], ["Fe", "4a", 0.1939, 0.8404, 0.1932], ["Fe", "4a", 0.1985, 0.1523, 0.4177], ["O", "4a", 0.0143, 0.0131, 0.5705], ["O", "4a", 0.0232, 0.6734, 0.0741], ["O", "4a", 0.0311, 0.3313, 0.0655], ["O", "4a", 0.1491, 0.8319, 0.8303], ["O", "4a", 0.1499, 0.5024, 0.8011], ["O", "4a", 0.152, 0.1616, 0.8045]], "relaxed_in": "r²SCAN+U (U = 2.5 eV on Fe)", "starting_structure": "a measured one from the Crystallography Open Database"}, "values": {"band_gap_eV": 3.23, "gap_type": "indirect", "valence_top_at": "near k = (0.4, 0, 0)", "conduction_bottom_at": "Γ", "least_direct_gap_eV": 3.3, "least_direct_gap_at": "Γ", "sizes_of_the_largest_moments_within_atomic_spheres_μB": {"Fe": 3.95, "O": 0.19}}, "measured": ["Measured on Fe2O3 (Pna21): band gap 2.1 eV (film, Tauc plot).", "Measured on Fe2O3 (Pna21): ordered moment 3.7 μB (nanostructure, for Fe, neutron powder diffraction at 200 K).", "Measured on Fe2O3 (Pna21): ordered moment 3.9 μB (nanostructure, for Fe, neutron powder diffraction at 200 K)."], "ground_state": {"method": "r²SCAN+U", "program": "dft", "energy_above_hull_meV_per_atom": 34, "band_gap_eV": 2.21, "magnetic_order": "ferrimagnetic"}, "notes_on_the_results": {"notes": ["Both edges belong to the spin of the negative moments.", "The remaining notes are on the crystal's structure and ground state.", "The crystal lies 34 meV per atom above another structure of this formula, a measured one (COD 2101167) in space group R-3c.", "A non-collinear magnetic order, of which none was calculated, is likely to be lower."]}, "run_times": {"this_property": ["HSE06 single point with band energies (40 atoms, 16 k-points, bands at 1 k-point, spin-polarised): 99 s on 32 vCPUs (AMD EPYC)."]}}